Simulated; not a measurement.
{"formula": "La3GaO6", "space_group": "Cmc2_1", "property": "point defect", "of": {"defect": "Cl on O's site", "site": ["O", "4a", 0, 0.4547, 0.6992]}, "method": {"name": "r²SCAN supercell at one k-point, searched from several starting structures in PBEsol, corrected for its size, and set against HSE06's band edges", "program": "VASP 6.6.1, with our DFT code for the band edges and the permittivity, and pydefect 0.10.1 for the correction", "known_error": "Twenty donors' levels were 0.15 eV from measured ones on average, but the seven deeper than 0.1 eV were 0.4 off and the worst 1.4; formation energies were 0.5 eV off for Schottky and Frenkel pairs, nearly all in halides, and a like calculation of neutral oxygen vacancies was 0.8 eV off."}, "notes": ["The remaining notes are on the crystal's structure and ground state.", "The gap in r²SCAN is typically 20 to 30% too narrow, by our tests."], "caution": "Some of these results are doubtful; see the notes after them.", "structure": {"cell": {"a": 9.404, "b": 11.829, "c": 5.684}, "sites": [["La", "4a", 0, 0.1053, 0], ["La", "8b", 0.1937, 0.3929, 0.0375], ["Ga", "4a", 0, 0.3085, 0.5752], ["O", "4a", 0, 0.286, 0.2537], ["O", "4a", 0, 0.4547, 0.6992], ["O", "8b", 0.1516, 0.2402, 0.7365], ["O", "8b", 0.159, 0.0114, 0.2719]], "relaxed_in": "r²SCAN", "starting_structure": "a calculated one from the Materials Project"}, "values": {"host_band_gap_eV": 5.48, "stable_charges": [1, -1], "transition_levels": [{"charges": "+1/-1", "above_valence_band_eV": 4.13, "below_conduction_band_eV": 1.35}], "formation_energy_with_fermi_level_at_valence_band_top_eV": {"+1": -1.72, "0": 2.55, "-1": 6.54}, "formation_energy_with_fermi_level_in_mid_gap_eV": 1.02, "growth_for_these_energies": {"favours_the_defect": "most", "chemical_potentials_from_elements_at_0_K_eV": {"Cl": -3.13, "O": -3.74}, "in_equilibrium_with": ["elemental Ga", "solid LaOCl from the Materials Project"]}, "capture_of_a_carrier": {"charge_before": -1, "captures": "hole", "zero_phonon_line_eV": 3.99, "relaxation_energy_eV": 1.54, "mean_phonon_energy_meV": 48, "huang_rhys_factor": 32.1, "classical_barrier_to_nonradiative_capture_eV": 0.98, "emission_peak_if_radiative_eV": 2.45, "emission_width_at_300_K_eV": 0.75}}, "ground_state": {"method": "r²SCAN", "program": "our DFT code", "energy_above_hull_meV_per_atom": 0, "magnetic_order": "none"}, "notes_on_the_results": {"notes": ["Charges from +1 to −1 were calculated, in a supercell of 60 atoms whose images lie 9.5 Å apart. There, at one mean-value k-point, away from Γ, VASP relaxed 13 defect structures with PBEsol, and then, with r²SCAN, the best at each charge that the defect held. A relaxation stops, often at its first step in the second functional, once it is predicted to gain under 4 meV more in the first or 8 meV in the second, and that gain is counted. One that runs out of steps may have up to 50 meV left. The size correction (after Kumagai and Oba) uses a static permittivity of 16.4 to 18.5 by axis. Of three sites it is on the one that is lowest at a charge of +1, by 0.26 and 0.90 eV in PBEsol. Its other charges were started only there, and on another site its levels may differ. Of the four sites that O has, only three were calculated.", "Aligned by the mean electrostatic potential, HSE06's valence-band top lies 0.68 eV below r²SCAN's, and its conduction-band bottom 0.35 eV above r²SCAN's, whose gap is 4.45 eV with the supercell's settings. Unless it is said below, a deep level stays put while those edges move, so its depth changes by that edge's shift.", "The level (+1/−1) takes more than one electron at once (negative U), and there the charge 0 lies 0.14 eV higher.", "At a charge of +1, it has 1 Ga at 2.31 Å and 4 La at 2.89 to 2.99 Å, where O had 1 Ga at 1.87 Å and 4 La at 2.72 to 2.75 Å. At a charge of −1, it has 1 Ga at 2.65 Å, 4 O at 2.91 to 3.11 Å and 4 La at 2.95 to 3.01 Å, where O had 1 Ga at 1.87 Å, 4 La at 2.72 to 2.75 Å and 4 O at 2.92 to 3.22 Å, and lies 0.4 Å off the site, and one Ga atom has moved 1.1 Å away from the defect's site.", "At a charge of −1 the defect can capture a hole from the valence-band top, which frees 3.99 eV. The atoms then move, by 2.9 amu^½ Å in mass-weighted distance, and give 1.54 eV to phonons, so the emission peaks at 2.45 eV. Of that relaxation, 0.31 eV is the correction for the cell's size, mostly for the ions' polarisation beyond it. The motion and its forces are only those within the cell. By the forces that set off that motion, the phonons' mean energy is 48 meV, and so the Huang–Rhys factor is 32. That makes the band 0.64 eV wide at half its height in the cold, and 0.75 eV at 300 K. The two states' parabolas cross 0.98 eV up, which is the classical barrier to capture without light. Any error in HSE06's gap passes into these energies. This capture is at the level (0/−1), 3.99 eV above the valence-band top and 1.49 eV below the conduction-band bottom. That isn't among the levels above, since the state at a charge of 0 misses being stable by 0.14 eV where it comes nearest. In that state, with one unpaired electron and 35% of the atoms' spin on one Ga, it has 1 Ga at 2.62 Å, 4 La at 2.90 to 2.98 Å and 5 O at 2.92 to 3.18 Å, where O had 1 Ga at 1.87 Å, 4 La at 2.72 to 2.75 Å and 5 O at 2.92 to 3.22 Å, and lies 0.3 Å off the site, and one Ga atom has moved 0.9 Å away from the defect's site. Stiff modes rule the phonons' mean energy, so the Huang–Rhys factor is a lower bound. The hole is taken from its band's edge, though by this method it first traps itself in this crystal, by 0.64 eV, which would lower the zero-phonon line by as much. In our tests in GaN, this method's emission peaks were 0.15 to 0.9 eV too low.", "Much of the conduction-band bottom lies on La, whose 4f levels r²SCAN misplaces, so the defect's levels are less sure than usual.", "Cl₂ and O₂ are taken as no richer than at 1000 K and 1 bar, and all else is at 0 K. With the Fermi level less than 1.72 eV above the valence-band top its energy is below zero, so it would form until it had pushed the Fermi level back.", "Only the nearest neighbours are listed, so longer bonds may be left out. HSE06 often makes so wide a gap too narrow, by a few tenths of an eV or, in the widest, by over 2 eV, so levels may lie further from one edge or both than is given, and one just inside the true gap may be missed. The edges' error also passes into the formation energies of charged states, and of those with a shallow or localised carrier."]}, "run_times": {"this_property": ["Our DFT code, r²SCAN single point (20 atoms, 32 k-points): 17 s on 4 vCPUs (AMD EPYC).", "Our DFT code, HSE06 single point with band energies (20 atoms, 16 k-points, bands at 1 k-point): 1.8 min on 16 vCPUs (AMD EPYC).", "Our DFT code, r²SCAN single point with band energies (20 atoms, 54 k-points, bands at 4 k-points): 24 s on 4 vCPUs (AMD EPYC).", "Our DFT code, r²SCAN DFPT Γ-point phonons, permittivity and Born charges with their ground state (20 atoms, 32 k-points, further k-points of its own for the field's response): 55 s on 16 vCPUs (AMD EPYC).", "pydefect, finite-size charge corrections, 13 runs: 2 to 4 s each on 4 vCPUs, summing to 28 s.", "Its runs, timed or not, include those on the perfect crystal, and any on an element, but not those behind its hull of competing phases."]}}